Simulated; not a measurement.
{"formula": "K4Np3VS8", "space_group": "R-3m", "property": "relaxed structure and formation energy", "method": {"name": "r²SCAN+rVV10", "program": "dft", "known_error": "On compounds of Pa to Cm in our tests, with or without rVV10, it missed over 50 measured formation enthalpies by 0.07 to 0.08 eV per atom and 147 volumes by 2.2% on average."}, "notes": ["A learned potential took the relaxation's first steps, and DFT finished it. No distortion of lower symmetry was looked for, except any that an order of spins or orbitals brings, so the crystal may be unstable against one.", "The values with spin–orbit coupling rest on a further run, with no atom moved and the spins started along c. All the others leave it out. With Pa to Cm we haven't tested the coupling's effect on the formation energy against measurement, and it can differ much between functionals and between programs.", "The hull is built from a list of measured and predicted phases of these elements, in the same method. Most of those were relaxed by a learned potential and then loosely by DFT, which in a few left the potential's cell as it was.", "In our tests the cohesive energies of 22 transition metals missed by 0.4 eV per atom on average, and a compound carries its elements' errors in proportion.", "In our tests the cohesive energies of Th to Cm missed by up to 1 eV per atom.", "The states at the Fermi level are averaged over about 0.1 eV.", "A label such as K1 counts that element's sites, in the structure's order.", "The formation energy is relative to bcc K, α-Np, bcc V and orthorhombic S₈.", "Our list of phases has no other structure of this formula, so none was compared.", "A partly filled 5f shell has several states in r²SCAN, and a calculation can end in one that is up to 0.1 eV per atom above the lowest, with another gap and another ranking of the magnetic orders.", "The moments on neptunium are the spins alone, without the orbital moment, which opposes the spin and is usually as large or larger. The real moments on neptunium, and their order, may be quite different, or they may vanish.", "Neptunium has no stable isotope, so this crystal is radioactive.", "Without a U, r²SCAN+rVV10 can turn an insulating sulfide or selenide with moments into a metal, as r²SCAN did GaV₄S₈ in our tests, though most such metals had no gap in HSE06 either.", "r²SCAN+rVV10 can give a metal moments that are too large, or that the real one lacks, and can choose the wrong order."], "caution": "Some of these results are doubtful; see the notes after them.", "structure": {"cell": {"a": 7.998, "c": 21.874}, "sites": [["K", "3a", 0, 0, 0], ["K", "9e", 0.5, 0, 0], ["Np", "9d", 0.5, 0, 0.5], ["V", "3b", 0, 0, 0.5], ["S", "6c", 0, 0, 0.237], ["S", "18h", 0.1606, 0.8394, 0.5669]], "relaxed_in": "r²SCAN+rVV10", "before_relaxation": {"source": "a calculated one from the Alexandria database", "space_group": "R-3m", "cell": {"a": 7.944, "c": 22.121}, "sites": [["K", "3a", 0, 0, 0], ["K", "9e", 0.5, 0, 0], ["Np", "9d", 0.5, 0, 0.5], ["V", "3b", 0, 0, 0.5], ["S", "6c", 0, 0, 0.235], ["S", "18h", 0.1593, 0.8407, 0.5652]]}}, "values": {"formation_energy_eV_per_atom": -1.781, "energy_above_hull_meV_per_atom": 20, "cohesive_energy_eV_per_atom": 4.78, "band_gap_eV": 0.0, "states_at_fermi_level_per_eV_per_atom": 0.2, "unenhanced_sommerfeld_coefficient_mJ_per_K2_per_mol_of_atoms": 0.48, "density_g_per_cm3": 4.83, "volume_Å3_per_atom": 25.25, "magnetic_order": "ferromagnetic", "kind_of_order_is_decided_in_this_method": false, "net_moment_μB_per_formula_unit": 14.0, "formation_energy_with_spin_orbit_eV_per_atom": -1.758, "band_gap_with_spin_orbit_eV": 0.0, "states_at_fermi_level_with_spin_orbit_per_eV_per_atom": 0.19, "dimensions_of_bonding": 3, "is_polar": false, "nearest_neighbours_Å": {"V–S": 2.66, "Np–S": 2.77, "K–S": 3.13}, "neighbours": {"K1": "6 S at 3.24 Å [KS₆ octahedron, angles 80 to 100°]", "K2": "6 S (2 at 3.13 and 4 at 3.15 Å) [KS₆ octahedron, angles 75 to 105°]", "Np": "6 S at 2.77 Å [NpS₆ octahedron, angles 83 to 97°]", "V": "6 S at 2.66 Å [VS₆ octahedron]", "S1": "3 Np at 2.77 Å and 3 K at 3.13 Å", "S2": "1 V at 2.66 Å, 2 Np at 2.77 Å and 3 K (2 at 3.15 and 1 at 3.24 Å)"}, "shortest_distances_of_other_pairs_Å": {"K–K": 4.0, "Np–Np": 4.0, "Np–V": 4.0}, "lowest_mixture_of_other_formulas": [{"formula": "KNpS2", "space_group": "R-3m", "share_of_atoms": 0.5, "formation_energy_eV_per_atom": -1.941, "structure_is_from": "Alexandria"}, {"formula": "K2NpS3", "space_group": "C2/m", "share_of_atoms": 0.375, "formation_energy_eV_per_atom": -1.769, "structure_is_from": "Alexandria"}, {"formula": "VS", "space_group": "P6_3/mmc", "share_of_atoms": 0.125, "formation_energy_eV_per_atom": -1.338, "structure_is_from": "the Materials Project"}], "energy_above_that_mixture_meV_per_atom": 20}, "notes_on_the_results": {"notes": ["Another state ties with parallel spins, which are shown by convention.", "Through its 6 S, Np shares edges with 4 Np and 2 V. Through its 6 S, V shares edges with 6 Np. That count leaves out K.", "The magnetic order is undecided, since the lowest states are too close to rank with confidence.", "Its Fermi level lies about 0.3 eV below a gap of about 0.7 eV, with 1 hole between them for every 16 atoms. r²SCAN puts the filled 5f levels of neptunium too high and the empty ones too low, which can close a gap, and then makes its magnetic order unreliable."]}, "run_times": {"relaxation_and_ground_state": ["The learned potential PET-OMat, first guess at the structure, which DFT may not use (16 atoms): 10 s on 4 vCPUs (AMD EPYC).", "r²SCAN+rVV10 single point (16 atoms, 3×3×3 k-mesh, spin-polarised): 2.2 min on 4 vCPUs (Intel Xeon).", "r²SCAN+rVV10 single point, 14 runs (spin-polarised): from 23 s (16 atoms, 98 k-points, light settings) to 8.8 min (64 atoms, 64 k-points, light settings) on 16 vCPUs, summing to 28 min.", "r²SCAN+rVV10 relaxation (16 atoms, 100 k-points, spin-polarised, 6 steps): 6.2 min on 16 vCPUs (Intel Xeon).", "r²SCAN+rVV10 single point with band energies, 2 runs (16 atoms, 784 k-points, spin-polarised): 3.6 min (bands at 3 k-points) and 5.2 min (bands at 90 k-points) on 16 vCPUs (Intel Xeon).", "r²SCAN+rVV10 single point with density of states (16 atoms, 4×4×4 k-mesh, 8×8×8 k-mesh for the density of states, spin-polarised): 67 s on 16 vCPUs (Intel Xeon).", "r²SCAN+rVV10+SOC single point with density of states (16 atoms, 4×4×4 k-mesh, 8×8×8 k-mesh for the density of states): 8.5 min on 16 vCPUs (Intel Xeon).", "Together these used 14 vCPU-hours."]}}